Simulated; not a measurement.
{"formula": "Au4GaSn2Sb", "space_group": "P2/m", "property": "optical response and colour of a metal", "method": {"name": "r²SCAN", "program": "dft", "known_error": "In our tests on 21 metals, its reflectance near 633 nm missed the measured one by 4 percentage points in the median, but by 19 to 28 in copper, TiN and AuAl₂, and in an earlier test by 38 in VN."}, "notes": ["The spectrum is that of independent particles, without local fields or spin–orbit coupling. The free electrons' damping isn't calculated, but taken as 0.1 eV. The transitions between bands are smeared by 0.1 eV, and their lifetimes, which would smooth peaks and dips, are left out.", "A reflectance is a flat surface's at normal incidence, and the colour is that of its mirror reflection in daylight. They and ε are means over polarisations. The film is free-standing and has that mean ε, and the sunlight is AM1.5G. The sphere is far smaller than the wavelength, and a value for a range is a mean over photon energy. The dip is the lowest clear local minimum from 390 to 750 nm, and its place is only rough.", "r²SCAN puts the filled d bands of Au too high, so any transitions from them begin too low, in a true metal by some tenths of an eV.", "The lowest plasmon is taken as the first energy at which ε₁ rises through zero with an ε₂ under 2, or under 5 if that zero is sharp. The strongest peak of energy loss can lie far higher. Over 8 eV ε₁ often grazes zero, so the plasmon can be many eV wide, and another zero could have counted. Its energy hasn't been tested against measurement."], "structure": {"cell": {"a": 6.731, "b": 4.148, "c": 6.843, "beta": 112.36}, "sites": [["Au", "2m", 0.241, 0, 0.7559], ["Au", "2n", 0.2303, 0.5, 0.232], ["Ga", "1a", 0, 0, 0], ["Sn", "1f", 0, 0.5, 0.5], ["Sn", "1g", 0.5, 0, 0.5], ["Sb", "1e", 0.5, 0.5, 0]], "relaxed_in": "r²SCAN", "starting_structure": "a calculated one from the Alexandria database"}, "values": {"unscreened_plasma_energy_of_free_electrons_eV": 8.63, "least_unscreened_plasma_energy_over_polarisations_eV": 8.13, "polarisation_of_plasmon_and_onset": "none, as they are those of the mean ε", "lowest_plasmon_eV": 10.32, "interband_onset_eV": null, "reflectance_percent": {"450 nm": 81, "550 nm": 80, "633 nm": 78, "650 nm": 78}, "permittivity_at_633_nm": {"ε1": -24, "ε2": 23}, "dip_in_reflectance": {"wavelength_nm": 650, "reflectance_percent": 78}, "interband_ε2": {"0.5 eV": 112, "0.75 eV": 47, "1 eV": 33, "1.25 eV": 23, "1.5 eV": 21, "2 eV": 22, "3 eV": 7.0, "5 eV": 3.3}, "plasmonic_quality_−ε1/ε2_at_633_nm": 1.0, "colour_CIELAB": {"L*": 92, "a*": -1, "b*": -1, "C*": 1}, "sunlight_absorbed_by_an_opaque_piece_percent": 16, "daylight_through_a_10_nm_film_percent": 15, "width_of_hyperbolic_range_eV": 0.0, "absorption_of_a_small_sphere_in_water_um2_per_um3": {"400 to 700 nm": 7.6, "700 to 1350 nm": 1.7}, "mean_interband_ε2_from_800_to_2500_nm": 39}, "ground_state": {"method": "r²SCAN", "program": "dft", "energy_above_hull_meV_per_atom": 66, "magnetic_order": "none"}, "notes_on_the_results": {"notes": ["The free electrons' plasma energy is 8.63 eV (9.0 at 48° from a, 8.7 along b and 8.1 at 25° from c). With the transitions between bands, the lowest plasmon lies at 10.32 eV, where the mean ε₁ rises through zero and ε₂, with the free electrons' part, is 1.2.", "The mean ε₂ of the transitions between bands is already over 1 at 0.3 eV, the lowest energy that is looked at, so no onset is given. A clear window, in which it stays under 1 just above the plasmon, is looked for only where the plasmon lies under 5 eV.", "At 633 nm, depending on the polarisation, the reflectance runs from 76 to 80%, a contrast of 3 points by the unrounded values.", "The absorption of a small sphere of it in water has no strong, clear peak between 0.5 and 5 eV, but rises to 161 μm² per μm³ by 5 eV. The sphere's plasmon needs ε₁ near −3.5 and a small ε₂."]}, "run_times": {"this_property": ["r²SCAN single point with independent-particle optics (8 atoms, 336 k-points, 84-point k-mesh for the optics, 121 bands, k·p interpolation between the k-points): 1.9 min on 4 vCPUs (AMD EPYC)."]}}